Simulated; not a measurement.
{"material": "amorphous SiO₂/largely crystalline HfO₂ with an oxide layer of 75% Y and 25% B", "family": "dipole layers between amorphous silica and largely crystalline hafnia", "design": {"dopant": "Y", "codopant": "B", "share": 25}, "added_cations_1e14_per_cm2": {"B": 1.81, "Y": 5.44}, "method": "Learned potentials made this structure. NEP89 quenched the two films, and PET-MAD relaxed them, and then, with every mass set to 25 u, melted the middle of the stack at 5000 K, held it at 3200 K for 4.5 ps, cooled it to 1400 K in 9 ps and then to 100 K, and relaxed it. r²SCAN at 500 eV (PAW, Γ point, dipole correction) then relaxed it for up to 12 steps, towards 0.12 eV/Å. Atoms tagged 0 stayed where the potentials put them, and those tagged 2 moved as one body. The undoped stacks' and crystalline oxides' values were calculated beforehand in the DFT code, with the same PAW files. A threshold shift is the vacuum step of a blank, which is the same stack with a layer of HfO₂, less this stack's.", "check_against_measurements": "This method missed its check: for six elements, differences between mean shifts were 0.32 V off, where 0.25 was allowed and predicting no change gives 0.44. That supports a large change's direction, and not its size. The other quantities are unchecked. No measured shift was compared for B. Measured with Y alone, in other stacks: −0.14 V for 0.1 nm of its oxide, and −0.22 V for 0.7 nm (Zheng et al., IEEE Transactions on Electron Devices, 2022).", "limits": "There is no silicon channel, gate metal or fixed charge, and the layer was put at the interface by hand. The potentials have no explicit long-range electrostatics. PET-MAD's energies favour large dipoles more than r²SCAN's do, so it probably exaggerates differences between layers. The slab's free faces can set its gap. The melt's height is fixed by an assumed volume for each oxide, which the added thickness mostly repeats.", "note": "This is one small glass. Its step scatters from glass to glass by 0.6 to 1.2 V, depending on the layer, so only the mean of many is a prediction. A state's shares are as the DFT code divides it among the atoms, and another division would give other shares.", "zero_of_the_shifts": "The blank only adds HfO₂ to HfO₂, which should shift nothing, yet its vacuum step lies 0.26 ± 0.05 V from that of the stack with no layer, for an unknown cause. So the zero of these shifts is unsure by about that much, and those from the blank were mostly more negative than the measured ones.", "threshold_shift_of_all_cells_V": {"mean": -0.289, "standard_error": 0.069, "cells": 127, "mean_from_the_stack_with_no_layer": -0.021}, "r2SCAN": {"vacuum_step_hafnia_less_silica_eV": -1.896, "slab_gap_eV": 3.963, "highest_filled_state_shares": {"O": 0.95, "Si": 0.03, "Hf": 0.0, "Y": 0.02, "B": 0.0}, "lowest_empty_state_shares": {"O": 0.39, "Si": 0.0, "Hf": 0.6, "Y": 0.0, "B": 0.0}, "threshold_shift_V": 0.371, "largest_force_left_eV_per_angstrom": 0.099, "dopants": {"B": {"effective_coordination_number": 2.94, "oxygen_bond_angstrom": 1.369, "share_of_its_oxygens_on_Si": 0.17, "share_of_its_oxygens_on_Hf": 0.5}, "Y": {"effective_coordination_number": 5.22, "oxygen_bond_angstrom": 2.269, "share_of_its_oxygens_on_Si": 0.65, "share_of_its_oxygens_on_Hf": 0.3}}, "Si_O_Si_bridges": 41, "oxygens_on_one_Si": 14, "O_O_bonds": 0}, "structure_from_the_learned_potentials": {"cell_angstrom": [10.5, 10.5, 29.0], "elements": "O Si Si O O O Si O O O O Si O Si Si O Si Si O O O Si Si O O O O O O O O O Si O O O Si Si O O O Si O O O O Si O Si O Si O O O O Si O O Si Si O O Si Si O O Si O Si O O O Hf O O Hf O O Hf O O O Hf Hf Hf O O Hf O O Hf O O Hf O O O Hf O O O O O O Hf Hf O O O O O O O O O O O Hf Hf O O O O O O Hf Hf O O Hf O O Hf Hf Hf O O O O Hf O Hf Hf Hf O Y O Y B Y O O O O O Y O O O B O O Y Y", "tags": "11011110011110101111101110110111100101000000001100000110011111001001000012212211222112212211122211111112211121121222122111212212221122222111122111111111111111111111", "positions_angstrom": [[1.456, 2.577, 9.783], [1.59, 7.901, 9.334], [0.545, 3.571, 8.836], [1.582, 2.446, 12.558], [0.074, 4.696, 9.985], [6.306, 1.691, 14.941], [5.104, 2.064, 11.567], [4.433, 6.752, 5.249], [5.133, 9.379, 5.745], [9.523, 10.068, 10.833], [4.862, 5.5, 9.482], [9.91, 6.116, 10.502], [9.154, 0.969, 18.138], [8.955, 9.348, 6.886], [6.049, 8.382, 15.23], [5.259, 4.156, 5.305], [9.715, 9.943, 12.45], [5.104, 0.687, 14.366], [8.579, 9.081, 13.263], [5.434, 1.3, 10.194], [8.96, 3.405, 11.681], [8.358, 6.497, 8.139], [3.33, 9.584, 11.23], [6.535, 2.703, 11.918], [3.792, 2.988, 11.248], [4.256, 7.725, 7.686], [8.545, 6.426, 9.73], [9.723, 6.144, 12.105], [6.817, 6.023, 8.063], [3.77, 0.622, 15.258], [0.686, 9.404, 12.87], [4.737, 1.149, 12.87], [5.683, 10.383, 9.474], [9.848, 2.943, 7.862], [9.446, 10.3, 8.1], [3.383, 8.927, 12.683], [4.066, 5.213, 5.683], [2.35, 2.185, 11.135], [5.896, 3.523, 7.715], [5.955, 1.586, 5.79], [10.474, 4.151, 5.572], [6.244, 3.152, 6.169], [1.408, 8.662, 7.923], [2.59, 8.597, 5.682], [10.284, 9.016, 5.96], [8.441, 7.936, 7.459], [7.748, 2.924, 10.813], [8.25, 1.662, 9.868], [6.064, 0.06, 6.403], [7.864, 3.404, 5.983], [1.165, 8.214, 6.389], [2.559, 4.74, 5.235], [1.379, 4.453, 7.739], [7.212, 9.829, 9.564], [2.779, 0.633, 11.151], [1.242, 4.994, 6.187], [0.971, 6.608, 6.218], [2.498, 6.568, 9.232], [6.065, 3.195, 15.686], [8.653, 0.112, 9.567], [4.687, 9.407, 10.301], [7.122, 4.068, 9.85], [9.262, 3.897, 6.647], [3.867, 6.323, 8.476], [2.174, 8.901, 10.375], [5.434, 0.229, 7.903], [4.122, 8.143, 6.088], [0.248, 7.38, 9.999], [6.134, 4.733, 8.777], [9.126, 5.378, 7.289], [7.634, 10.082, 6.246], [3.843, 5.244, 7.282], [2.082, 0.431, 19.593], [5.614, 7.704, 21.948], [5.613, 10.427, 21.754], [0.316, 2.055, 17.284], [9.114, 7.703, 21.946], [7.366, 5.217, 23.709], [0.278, 8.928, 16.503], [4.276, 3.966, 19.467], [9.116, 10.426, 21.755], [0.363, 2.776, 23.759], [9.114, 3.924, 23.336], [9.126, 5.296, 19.512], [7.857, 2.572, 18.4], [3.863, 5.218, 23.709], [9.112, 2.452, 21.946], [3.505, 9.699, 16.844], [3.863, 8.026, 23.761], [7.364, 2.776, 23.765], [9.359, 10.085, 19.593], [0.78, 9.162, 19.833], [0.475, 6.286, 20.081], [9.115, 9.173, 23.338], [0.364, 8.025, 23.761], [0.365, 10.468, 23.712], [8.803, 6.232, 17.853], [2.439, 4.304, 19.628], [9.457, 8.775, 18.042], [9.624, 0.896, 13.245], [7.47, 6.565, 20.131], [5.852, 6.614, 18.063], [1.995, 9.284, 15.37], [0.363, 5.218, 23.709], [2.115, 3.923, 23.336], [7.518, 7.72, 18.099], [3.718, 6.504, 20.153], [3.913, 1.13, 20.155], [7.364, 10.466, 23.712], [3.353, 9.245, 19.092], [4.653, 3.734, 15.238], [9.116, 5.177, 21.752], [1.777, 2.657, 18.723], [2.115, 10.426, 21.755], [5.615, 5.178, 21.753], [5.615, 2.452, 21.949], [7.126, 1.344, 19.92], [5.615, 3.924, 23.336], [7.364, 6.588, 22.236], [9.709, 3.563, 18.576], [6.295, 2.886, 17.253], [1.874, 7.791, 17.493], [2.115, 2.452, 21.947], [7.292, 9.281, 19.447], [3.864, 2.776, 23.762], [3.864, 1.337, 22.237], [5.68, 5.405, 19.583], [7.365, 8.025, 23.763], [2.113, 5.177, 21.753], [2.114, 9.173, 23.337], [0.25, 1.092, 20.183], [10.308, 7.656, 15.118], [0.363, 6.588, 22.235], [5.615, 9.174, 23.338], [0.363, 1.337, 22.236], [2.114, 7.704, 21.945], [3.864, 10.467, 23.713], [8.956, 2.747, 16.191], [1.282, 2.585, 15.607], [2.073, 7.634, 19.559], [5.12, 0.086, 17.672], [7.363, 1.338, 22.238], [3.864, 6.588, 22.235], [5.606, 0.033, 19.55], [2.425, 6.216, 15.784], [8.625, 6.865, 13.966], [7.302, 8.729, 16.276], [8.216, 0.274, 14.822], [8.64, 3.835, 15.367], [1.372, 0.667, 14.19], [7.327, 4.148, 19.519], [10.206, 0.219, 15.789], [1.809, 5.428, 13.322], [6.543, 7.163, 14.348], [6.019, 9.829, 14.359], [0.046, 4.102, 12.787], [4.607, 8.32, 15.961], [2.212, 5.597, 18.114], [1.616, 0.259, 17.599], [2.196, 6.475, 17.054], [9.508, 4.629, 14.674], [7.301, 4.129, 15.167], [2.641, 4.23, 14.885], [1.883, 7.652, 13.769]]}, "structure_after_r2SCAN": {"cell_angstrom": [10.5, 10.5, 29.0], "elements": "O Si Si O O O Si O O O O Si O Si Si O Si Si O O O Si Si O O O O O O O O O Si O O O Si Si O O O Si O O O O Si O Si O Si O O O O Si O O Si Si O O Si Si O O Si O Si O O O Hf O O Hf O O Hf O O O Hf Hf Hf O O Hf O O Hf O O Hf O O O Hf O O O O O O Hf Hf O O O O O O O O O O O Hf Hf O O O O O O Hf Hf O O Hf O O Hf Hf Hf O O O O Hf O Hf Hf Hf O Y O Y B Y O O O O O Y O O O B O O Y Y", "tags": "11011110011110101111101110110111100101000000001100000110011111001001000012212211222112212211122211111112211121121222122111212212221122222111122111111111111111111111", "positions_angstrom": [[1.477, 2.571, 9.728], [1.611, 7.899, 9.32], [0.545, 3.571, 8.836], [1.754, 2.511, 12.452], [0.106, 4.707, 9.987], [6.501, 1.775, 14.723], [5.177, 2.135, 11.46], [4.433, 6.752, 5.249], [5.133, 9.379, 5.745], [9.616, 10.048, 10.745], [4.866, 5.502, 9.484], [9.932, 6.144, 10.462], [9.374, 1.064, 17.839], [8.955, 9.348, 6.886], [6.219, 8.446, 14.936], [5.259, 4.156, 5.305], [9.856, 9.96, 12.346], [5.273, 0.78, 14.202], [8.746, 9.119, 13.198], [5.541, 1.304, 10.152], [9.011, 3.434, 11.672], [8.358, 6.497, 8.139], [3.409, 9.618, 11.158], [6.582, 2.775, 11.87], [3.876, 3.031, 11.05], [4.256, 7.725, 7.686], [8.548, 6.421, 9.728], [9.804, 6.182, 12.062], [6.817, 6.023, 8.063], [3.966, 0.732, 15.128], [0.836, 9.436, 12.723], [4.749, 1.262, 12.763], [5.748, 10.382, 9.447], [9.848, 2.943, 7.862], [9.446, 10.3, 8.1], [3.529, 9.078, 12.648], [4.066, 5.213, 5.683], [2.45, 2.213, 11.01], [5.896, 3.523, 7.715], [5.955, 1.586, 5.79], [10.474, 4.151, 5.572], [6.244, 3.152, 6.169], [1.408, 8.662, 7.923], [2.59, 8.597, 5.682], [10.284, 9.016, 5.96], [8.441, 7.936, 7.459], [7.813, 2.959, 10.786], [8.308, 1.67, 9.878], [6.064, 0.06, 6.403], [7.864, 3.404, 5.983], [1.165, 8.214, 6.389], [2.559, 4.74, 5.235], [1.379, 4.453, 7.739], [7.266, 9.83, 9.55], [2.833, 0.652, 11.006], [1.242, 4.994, 6.187], [0.971, 6.608, 6.218], [2.489, 6.548, 9.219], [6.278, 3.297, 15.422], [8.694, 0.124, 9.548], [4.745, 9.402, 10.238], [7.179, 4.076, 9.801], [9.262, 3.897, 6.647], [3.867, 6.323, 8.476], [2.253, 8.822, 10.405], [5.434, 0.229, 7.903], [4.122, 8.143, 6.088], [0.238, 7.412, 9.936], [6.134, 4.733, 8.777], [9.126, 5.378, 7.289], [7.634, 10.082, 6.246], [3.843, 5.244, 7.282], [2.342, 0.566, 19.28], [5.886, 7.847, 21.613], [5.885, 10.57, 21.42], [0.567, 2.118, 17.005], [9.385, 7.846, 21.612], [7.637, 5.361, 23.374], [0.529, 8.996, 16.265], [4.526, 4.081, 19.176], [9.388, 10.57, 21.42], [0.635, 2.92, 23.424], [9.386, 4.068, 23.001], [9.398, 5.427, 19.165], [8.125, 2.712, 18.084], [4.135, 5.361, 23.375], [9.384, 2.596, 21.612], [3.741, 9.765, 16.6], [4.135, 8.169, 23.427], [7.635, 2.919, 23.43], [9.604, 10.199, 19.293], [1.035, 9.286, 19.521], [0.72, 6.431, 19.758], [9.387, 9.317, 23.003], [0.636, 8.169, 23.426], [0.636, 10.612, 23.377], [9.026, 6.329, 17.503], [2.69, 4.373, 19.324], [9.678, 8.857, 17.78], [9.784, 0.934, 13.083], [7.737, 6.716, 19.793], [6.103, 6.708, 17.729], [2.223, 9.341, 15.144], [0.634, 5.362, 23.375], [2.386, 4.067, 23.001], [7.754, 7.832, 17.82], [4.021, 6.659, 19.825], [4.185, 1.261, 19.827], [7.635, 10.61, 23.377], [3.593, 9.365, 18.789], [4.873, 3.825, 14.948], [9.387, 5.321, 21.417], [2.068, 2.726, 18.423], [2.386, 10.57, 21.42], [5.886, 5.321, 21.418], [5.886, 2.596, 21.614], [7.404, 1.496, 19.615], [5.886, 4.068, 23.002], [7.635, 6.732, 21.901], [9.996, 3.684, 18.28], [6.51, 3.027, 16.997], [2.118, 7.84, 17.213], [2.386, 2.595, 21.612], [7.546, 9.413, 19.158], [4.136, 2.92, 23.427], [4.135, 1.481, 21.903], [5.932, 5.516, 19.25], [7.636, 8.169, 23.428], [2.385, 5.321, 21.418], [2.386, 9.317, 23.002], [0.506, 1.231, 19.852], [10.545, 7.7, 14.932], [0.635, 6.731, 21.9], [5.886, 9.317, 23.003], [0.634, 1.481, 21.902], [2.385, 7.847, 21.61], [4.136, 10.611, 23.378], [9.134, 2.801, 15.957], [1.495, 2.662, 15.343], [2.339, 7.76, 19.265], [5.433, 0.118, 17.36], [7.635, 1.481, 21.903], [4.135, 6.732, 21.9], [5.89, 0.188, 19.228], [2.646, 6.253, 15.5], [8.757, 6.896, 13.906], [7.528, 8.749, 15.944], [8.412, 0.349, 14.692], [8.854, 3.912, 15.155], [1.6, 0.69, 13.96], [7.604, 4.291, 19.197], [10.449, 0.29, 15.566], [1.966, 5.476, 13.058], [6.644, 7.216, 14.044], [6.183, 9.925, 14.128], [0.195, 4.15, 12.629], [4.812, 8.377, 15.722], [2.463, 5.655, 17.829], [1.853, 0.351, 17.314], [2.435, 6.526, 16.768], [9.762, 4.71, 14.549], [7.525, 4.227, 14.911], [2.859, 4.267, 14.568], [2.045, 7.668, 13.568]]}, "run_times": ["melt and quench of 2 cells with the learned potential PET-MAD, 64 runs (164 atoms): 1,966 to 5,581 s each on 4 vCPUs (AMD EPYC, Intel Xeon).", "r²SCAN relaxation, 127 runs (164 atoms): 121 to 955 s each on 16 vCPUs (AMD EPYC, Intel Xeon).", "HSE06 single point, 4 runs (164 atoms): 541 to 671 s each on 16 vCPUs (AMD EPYC)."]}